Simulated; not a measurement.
{"material": "amorphous Hf₆₃Y₂₇Si₁₀ oxide", "nominal_atomic_percent": {"Hf": 21.99, "O": 65.1, "Si": 3.49, "Y": 9.42}, "how_its_cells_were_made": "The learned potential PET-MAD-S 1.6 cooled 6 melts of about 100 atoms (starting temperature 4200 to 4500 K) at 93 to 98 K/ps, with its pressure corrected to DFT's, to 45% of their starting temperature, and then to 300 K in a few ps. VASP, in r²SCAN+rVV10 without spin, then relaxed each glass's atoms and volume at 0 K. Springs kept the hot anions from pairing. So fast a quench leaves more disorder than a real glass has, and the composition may really crystallise or unmix.", "cell": "Number 1 of 6. One cell's values scatter about the glass's.", "atoms_in_the_cell": {"Hf": 22, "O": 65, "Si": 3, "Y": 10}, "structure": {"method": "A learned potential's quench, last relaxed in r²SCAN+rVV10 by our DFT code.", "cubic_cell_side_angstrom": 10.857, "positions_angstrom": {"Hf": [[3.49, 5.27, 10.06], [4.53, 8.65, 8.85], [0.32, 3.36, 9.88], [3.86, 2.64, 2.2], [5.55, 2.87, 10.21], [9.01, 3.01, 4.37], [8.51, 1.67, 8.64], [6.19, 5.04, 4.17], [8.32, 3.11, 1.19], [1.71, 9.72, 6.98], [7.54, 7.64, 2.38], [0.4, 5.11, 5.57], [5.51, 0.67, 7.6], [1.36, 6.83, 8.81], [5.9, 1.51, 4.57], [10.68, 9.8, 9.7], [6.29, 8.63, 5.3], [0.09, 8.62, 4.09], [7.65, 9.11, 9.82], [8.96, 10.8, 5.66], [10.18, 6.5, 1.0], [0.9, 1.96, 6.91]], "O": [[2.09, 5.89, 4.59], [4.74, 0.79, 3.1], [10.73, 3.98, 3.95], [4.2, 4.03, 0.61], [1.4, 2.32, 0.24], [7.85, 1.2, 4.27], [5.22, 8.01, 6.91], [0.45, 7.69, 10.64], [2.95, 5.61, 8.01], [4.2, 8.99, 2.16], [2.0, 0.57, 5.84], [6.98, 9.36, 3.39], [3.97, 9.83, 10.49], [1.44, 9.34, 2.79], [7.09, 1.48, 1.36], [10.61, 9.57, 6.02], [6.18, 9.89, 8.65], [7.01, 9.15, 0.91], [7.19, 3.79, 5.5], [2.1, 8.72, 5.26], [7.2, 6.84, 4.34], [0.91, 0.27, 8.31], [3.69, 10.46, 7.86], [1.42, 5.14, 10.11], [0.34, 8.52, 8.2], [7.06, 4.05, 10.85], [10.43, 6.93, 5.1], [5.5, 10.54, 5.52], [4.92, 2.11, 6.15], [4.34, 1.57, 0.5], [1.71, 3.61, 6.1], [8.74, 7.63, 9.14], [9.67, 10.16, 3.85], [3.15, 6.71, 2.27], [7.74, 3.63, 8.17], [5.27, 3.29, 3.46], [7.99, 9.07, 6.19], [9.56, 2.0, 2.53], [9.57, 7.83, 2.52], [9.26, 9.86, 0.22], [9.03, 10.53, 8.63], [7.78, 5.98, 7.19], [10.12, 4.41, 0.7], [2.46, 4.17, 2.6], [0.73, 6.21, 2.38], [6.71, 1.38, 9.46], [0.2, 5.92, 7.51], [2.71, 8.11, 7.86], [5.7, 6.55, 2.31], [6.05, 7.59, 9.73], [9.45, 4.23, 6.09], [8.19, 6.53, 0.74], [9.38, 2.2, 10.48], [7.88, 4.1, 3.01], [1.96, 2.77, 8.56], [4.8, 5.16, 5.56], [1.34, 10.35, 10.8], [3.27, 7.21, 10.2], [4.45, 2.08, 8.67], [10.28, 2.65, 8.17], [4.57, 7.77, 4.33], [2.32, 1.52, 2.88], [10.11, 1.63, 5.67], [7.51, 1.03, 6.88], [5.12, 4.59, 9.06]], "Si": [[8.0, 4.44, 6.81], [2.1, 5.68, 2.99], [4.47, 7.52, 2.76]], "Y": [[3.77, 3.69, 7.15], [2.91, 10.53, 3.98], [7.23, 5.83, 9.48], [2.33, 8.69, 0.86], [2.72, 0.9, 9.75], [3.5, 6.93, 6.08], [9.45, 7.62, 7.01], [8.55, 10.78, 2.12], [0.69, 2.77, 2.27], [5.39, 10.6, 1.2]]}}, "density": {"method": "The volume that VASP's r²SCAN+rVV10 gave after the learned potential's quench.", "known_error": "It was 4% from the measured density (root mean square) in 45 oxide glasses and dense films.", "g_per_cm3": 7.71}, "thermal_conductivity": {"method": "Calculated by the harmonic theory of Allen and Feldman, in r²SCAN+rVV10 without spin, by our plane-wave PAW DFT code. That relaxed the cell's atoms again at its volume, to 0.003 eV/Å, and found its force constants by perturbation theory, at 500 eV and Γ. They were interpolated to 4×4×4 wavevectors, with the long-ranged forces of the Born charges. A mode's diffusivity sums its couplings to the others by the heat flux, and we gave that sum's delta function a Gaussian's standard deviation of 1.1 meV, which is four spacings of the lower half of the modes. The modes have Bose–Einstein statistics, and the structure is frozen at every temperature. Anharmonicity, the long free paths of sound waves, any electrons' heat and a film's interfaces are left out.", "known_error": "It usually reads low, and it failed its check on films. For about 55 bulk oxide glasses at room temperature, it gave a median 0.8 of the measured value, and 0.65 to 1.1 for eight in ten. About a quarter of those were measured as diffusivities, which we multiplied by our own heat capacities. For 19 oxide and nitride films the median was 0.8 too, but that range was 0.5 to 1.6, and it predicted the changes between one laboratory's films no better than assuming none. In–Zn and In–Ga–Zn oxides read 0.45 to 0.75, and no oxide of Hf or Zr could be checked. Other temperatures are nearly unchecked, and the cold values can be much lower still, as Si₃N₄'s was at 100 K.", "at_300_k_w_per_m_k": 0.83, "along_x_y_and_z_at_300_k_w_per_m_k": [0.829, 0.842, 0.818], "by_temperature_w_per_m_k": {"100 K": 0.416, "150 K": 0.572, "200 K": 0.688, "250 K": 0.771, "300 K": 0.83, "400 K": 0.903, "500 K": 0.943, "600 K": 0.967}}, "dielectric_response": {"method": "Perturbation theory in r²SCAN+rVV10 by our DFT code, on a shifted 2×2×2 mesh, with the ions' part from the harmonic modes at Γ. One soft mode can dominate that part in a cell.", "known_error": "These weren't themselves checked against measurements. In 356 oxide cells both constants were a median 2% above those of a method in VASP, whose static constant erred by about 25% against measured oxides. That one was 1.6 to 1.8 times too high for five of nine films with much La or Zr, and only 0.4 to 0.6 of the four highest measured constants, those of Nb₂O₅, SrTa₂O₆, LaLuO₃ and a bismuth borate.", "electronic_dielectric_constant": 4.04, "static_dielectric_constant": 17.3, "mean_born_charges_e": {"Hf": 4.82, "O": -2.39, "Si": 3.46, "Y": 3.92}}, "run_times": ["r²SCAN+rVV10 relaxation, perturbation theory with a field and Allen–Feldman sums in our DFT code (100 atoms): 891 s on 16 vCPUs (AMD EPYC)."]}